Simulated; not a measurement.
{"formula": "WMoO6", "space_group": "Amm2", "property": "refractive index and optical absorption", "method": {"name": "r²SCAN by independent particles, moved to HSE06's gap, without excitons, local fields, phonons or spin–orbit coupling", "program": "dft", "known_error": "In our tests on 54 crystals with direct gaps over 1.2 eV, it missed the refractive index measured below the gap by 3% on average, while Abbe numbers were about a quarter too high, and absorption near the edge was often only half the measured."}, "notes": ["If p, d or f levels of W form a band edge, spin–orbit coupling mixes them, which can brighten a weak or forbidden transition, though not one that parity forbids, and can shrink the spread between polarisations.", "The onsets share the error of HSE06's gap. In our tests on 25 oxides of early transition metals to which it gave 2 to 4 eV, HSE06 missed the measured gap, mostly an edge of absorption, by 0.4 eV on average, and was usually too wide.", "Coordinates of k are in the reciprocal axes of the conventional cell.", "The remaining notes are on the crystal's structure and ground state.", "The gap in r²SCAN is typically 20 to 30% too narrow, by our tests."], "structure": {"cell": {"a": 7.364, "b": 5.512, "c": 5.559}, "sites": [["W", "2a", 0, 0, 0], ["Mo", "2b", 0.5, 0, 0.1482], ["O", "4c", 0.2509, 0, 0.0694], ["O", "4d", 0, 0.2455, 0.7965], ["O", "4e", 0.5, 0.2444, 0.3425]], "relaxed_in": "r²SCAN", "starting_structure": "a calculated one from the Materials Project"}, "values": {"refractive_index_at_long_wavelengths": 2.27, "electronic_permittivity": 5.15, "refractive_index_at_589_nm": 2.38, "refractive_index_at_589_nm_by_polarisation": {"along a": 2.49, "along b": 2.41, "along c": 2.23}, "birefringence_at_long_wavelengths": 0.197, "birefringence_at_589_nm": 0.255, "abbe_number": 15, "onset_of_direct_absorption_at_1_per_μm_eV": 3.74, "onset_above_band_gap_eV": 1.0, "onset_of_direct_absorption_at_10_per_μm_eV": 3.87, "direct_absorption_at_589_nm_per_μm": 0, "efficiency_of_an_ideal_solar_cell_0.5_μm_thick_by_direct_absorption_percent": 0.9}, "ground_state": {"method": "r²SCAN", "program": "dft", "energy_above_hull_meV_per_atom": 7, "magnetic_order": "none"}, "notes_on_the_results": {"notes": ["Every transition is moved up by 0.88 eV, which makes the least direct gap 2.81 eV, as in HSE06. The band gap in HSE06 is 2.74 eV, and without phonons nothing is absorbed between the two.", "The transition across r²SCAN's least direct gap, at the zone-boundary point k = (0, 0.5, 0.5), is weak: its Kane energy 2|p|²/m is 0.02 eV, as a mean over polarisations (0.00 along a, 0.00 along b and 0.06 along c). The first transition at that point whose mean Kane energy is 1 eV or more lies 1.07 eV higher.", "Direct absorption that is under 1 per μm, but can still matter in a thick piece, begins at the least direct gap of 2.81 eV.", "Some polarisation reaches 1 per μm at 3.72 eV, and at 4.06 eV all of them do, a spread of 0.34 eV. By axis, it is first reached at 3.72 eV along a, 4.02 eV along b and 4.06 eV along c.", "Up to 10 eV, the mean ε₂, smoothed, has peaks of 9.6 at 5.7 eV and 7.6 at 6.4 eV.", "Sunlight (AM1.5G) offers 3.6 mA/cm² above the band gap of 2.74 eV, of which a film 500 nm thick on a mirror, with no reflection at its front, absorbs 0.4. With only the radiative loss of a perfect absorber with that gap, a film's efficiency would be 0.9%.", "Spin–orbit coupling, which is left out, narrows the band gap by 0.07 eV, but hardly changes the least direct one."]}, "run_times": {"this_property": ["HSE06 single point with band energies (8 atoms, 72 k-points, bands at 2 k-points): 16 s on 16 vCPUs (AMD EPYC).", "r²SCAN single point with independent-particle optics, 2 runs (8 atoms, 144 k-points): 8 s (1 k-point for the optics, 23 empty bands) and 2.8 min (35 empty bands) on 4 vCPUs.", "Together these used 16 vCPU-minutes."]}}